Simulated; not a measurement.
{"formula": "Cs3Sn2Br5Cl2", "space_group": "I4/mmm", "property": "relaxed structure and formation energy", "method": {"name": "r²SCAN+rVV10", "program": "dft"}, "notes": ["A learned potential took the relaxation's first steps, and DFT finished it. No distortion of lower symmetry was looked for, except any that an order of spins or orbitals brings, so the crystal may be unstable against one.", "The values with spin–orbit coupling rest on a further run, with no atom moved. All the others leave it out.", "The hull is built from a list of measured and predicted phases of these elements, in the same method. Most of those were relaxed by a learned potential and then loosely by DFT, which in a few left the potential's cell as it was.", "A label such as Cs1 counts that element's sites, in the structure's order.", "The formation energy is relative to bcc Cs, grey Sn, solid Br₂ and Cl₂ molecules.", "Our list of phases has no other structure of this formula, so none was compared.", "With spin–orbit coupling a gap in r²SCAN+rVV10 is usually too narrow, so it needn't be nearer the real one than the gap without."], "caution": "Some of these results are doubtful; see the notes after them.", "values": {"formation_energy_eV_per_atom": -1.548, "energy_above_hull_meV_per_atom": 28, "cohesive_energy_eV_per_atom": 3.16, "band_gap_eV": 1.0, "gap_is_direct": true, "least_direct_gap_eV": 1.0, "density_g_per_cm3": 3.86, "volume_Å3_per_atom": 39.65, "magnetic_order": "none", "formation_energy_with_spin_orbit_eV_per_atom": -1.542, "band_gap_with_spin_orbit_eV": 0.8, "least_direct_gap_with_spin_orbit_eV": 0.8, "dimensions_of_bonding": 3, "is_polar": false, "nearest_neighbours_Å": {"Sn–Cl": 2.72, "Sn–Br": 2.89, "Cs–Cl": 3.37, "Cs–Br": 3.74}, "neighbours": {"Cs1": "12 Br (8 at 4.05 and 4 at 4.08 Å) [CsBr₁₂ cuboctahedron]", "Cs2": "5 Cl (1 at 3.37 and 4 at 4.11 Å) and 4 Br at 3.74 Å", "Sn": "1 Cl at 2.72 Å and 5 Br (4 at 2.89 and 1 at 2.96 Å) [SnClBr₅ octahedron]", "Br1": "2 Sn at 2.96 Å (180° apart) and 4 Cs at 4.08 Å", "Br2": "2 Sn at 2.89 Å (175° apart) and 4 Cs (2 at 3.74 and 2 at 4.05 Å)", "Cl": "1 Sn at 2.72 Å and 5 Cs (1 at 3.37 and 4 at 4.11 Å)"}, "lowest_mixture_of_other_formulas": [{"formula": "Cs4SnBr6", "space_group": "R-3c", "share_of_atoms": 0.436, "formation_energy_eV_per_atom": -1.741, "structure_is_by_analogy": true}, {"formula": "CsSn2Br5", "space_group": "I4/mcm", "share_of_atoms": 0.286, "formation_energy_eV_per_atom": -1.18, "structure_is_from": "the Materials Project"}, {"formula": "CsSnCl3", "space_group": "P2_1/c", "share_of_atoms": 0.278, "formation_energy_eV_per_atom": -1.724, "structure_is_from": "the Materials Project"}], "energy_above_that_mixture_meV_per_atom": 28}, "structure": {"cell": {"a": 5.774, "c": 28.54}, "sites": [["Cs", "2a", 0, 0, 0], ["Cs", "4e", 0, 0, 0.1827], ["Sn", "4e", 0, 0, 0.3962], ["Br", "2b", 0, 0, 0.5], ["Br", "8g", 0, 0.5, 0.0994], ["Cl", "4e", 0, 0, 0.3008]], "relaxed_in": "r²SCAN+rVV10", "before_relaxation": {"source": "a calculated one from the Alexandria database", "space_group": "I4/mmm", "cell": {"a": 5.908, "c": 29.091}, "sites": [["Cs", "2a", 0, 0, 0], ["Cs", "4e", 0, 0, 0.1838], ["Sn", "4e", 0, 0, 0.3958], ["Br", "2b", 0, 0, 0.5], ["Br", "8g", 0, 0.5, 0.1015], ["Cl", "4e", 0, 0, 0.3016]]}}, "notes_on_the_results": {"notes": ["Through its 5 Br and 1 Cl, Sn shares corners with 5 Sn (Sn–Br–Sn 175 to 180°). That count leaves out Cs.", "No moments survive from a start with parallel spins.", "The band gap is direct, at the zone-boundary point k = (0.5, 0.5, 0). Here k is in the reciprocal axes of the conventional cell.", "At its size, the gap in r²SCAN+rVV10 is typically 20 to 40% too narrow, by our tests, and can be under half the real one."], "on_the_method": {"known_error": "On compounds with a large volume per atom in our tests, it missed measured formation enthalpies by 0.06 eV per atom and volumes by 1.7% on average. Its competing phases and elements may have used any of our builds. Put on one zero, their energies agreed within 0.13 meV per atom in nine of ten, but about one magnetic run in fifty ended in another state."}}, "run_times": {"relaxation_and_ground_state": ["The learned potential PET-MAD, first guess at the structure, which DFT may not use (12 atoms): 12 s on 4 vCPUs (AMD EPYC).", "r²SCAN+rVV10 single point, 2 runs (12 atoms, 25 k-points): 6 s and 14 s (spin-polarised) on 4 vCPUs (AMD EPYC).", "r²SCAN+rVV10 relaxation (12 atoms, 25 k-points, 8 steps): 15 s on 4 vCPUs (AMD EPYC).", "r²SCAN+rVV10 relaxation (12 atoms, 100 k-points, 3 steps): 7 s on 16 vCPUs (Intel Xeon).", "r²SCAN+rVV10 single point with band energies (12 atoms, 25 k-points, bands at 26 k-points): 7 s on 16 vCPUs (Intel Xeon).", "r²SCAN+rVV10 single point with band energies, 2 runs (12 atoms, 25 k-points): 9 s (bands at 8 k-points) and 9 s (bands at 7 k-points) on 4 vCPUs (AMD EPYC).", "r²SCAN+rVV10+SOC single point with band energies, 2 runs (12 atoms, 25 k-points): 8 s (bands at 7 k-points) and 9 s (with a search for the band edges over many further k-points) on 16 vCPUs (Intel Xeon).", "Together these used 13 vCPU-minutes."]}}